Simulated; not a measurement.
{"formula": "Sr4Zn6F19", "space_group": "I23", "property": "optical response and colour of a metal", "method": {"name": "r²SCAN", "program": "dft", "known_error": "In our tests on 21 metals, its reflectance near 633 nm missed the measured one by 4 percentage points in the median, but by 19 to 28 in copper, TiN and AuAl₂, and in an earlier test by 38 in VN."}, "notes": ["The spectrum is that of independent particles, without local fields or spin–orbit coupling. The free electrons' damping isn't calculated, but taken as 0.1 eV. The transitions between bands are smeared by 0.1 eV, and their lifetimes, which would smooth peaks and dips, are left out.", "A reflectance is a flat surface's at normal incidence, and the colour is that of its mirror reflection in daylight. They and ε are means over polarisations. The film is free-standing and has that mean ε, and the sunlight is AM1.5G. The sphere is far smaller than the wavelength, and a value for a range is a mean over photon energy.", "The lowest plasmon is taken as the first energy at which ε₁ rises through zero with an ε₂ under 2, or under 5 if that zero is sharp. The strongest peak of energy loss can lie far higher."], "caution": "The crystal's structure or ground state is in some doubt; see the notes after the results.", "structure": {"cell": {"a": 9.11}, "sites": [["Sr", "8c", 0.1629, 0.1629, 0.1629], ["Zn", "12e", 0.166, 0.5, 0], ["F", "2a", 0, 0, 0], ["F", "12d", 0.341, 0, 0], ["F", "24f", 0.0535, 0.2866, 0.6856]], "relaxed_in": "r²SCAN", "starting_structure": "a calculated one from the Alexandria database"}, "values": {"unscreened_plasma_energy_of_free_electrons_eV": 2.03, "lowest_plasmon_eV": 1.34, "interband_onset_eV": 9.3, "width_of_clear_window_above_plasmon_eV": 7.96, "reflectance_percent": {"450 nm": 3, "550 nm": 1, "633 nm": 0, "650 nm": 0}, "permittivity_at_633_nm": {"ε1": 1.2, "ε2": 0.13}, "interband_ε2": {"0.5 eV": 0.18, "0.75 eV": 0.91, "1 eV": 0.46, "1.25 eV": 0.18, "1.5 eV": 0.16, "2 eV": 0.07, "3 eV": 0.12, "5 eV": 0.03}, "colour_CIELAB": {"L*": 10, "a*": -2, "b*": -14, "C*": 14}, "sunlight_absorbed_by_an_opaque_piece_percent": 79, "daylight_through_a_10_nm_film_percent": 99, "absorption_of_a_small_sphere_in_water_um2_per_um3": {"400 to 700 nm": 0.95, "700 to 1350 nm": 9.6}, "mean_interband_ε2_from_800_to_2500_nm": 0.43}, "ground_state": {"method": "r²SCAN", "program": "dft", "energy_above_hull_meV_per_atom": 84, "magnetic_order": "none"}, "notes_on_the_results": {"notes": ["With the transitions between bands, the lowest plasmon lies at 1.34 eV, where the mean ε₁ rises through zero and ε₂, with the free electrons' part, is 0.33.", "Up to 8 eV, the mean ε₂ of the transitions between bands has a local peak of 0.91 at 0.8 eV. It first reaches 1 at 9.30 eV. It stays under 1 from the plasmon up to 9.30 eV, which is a clear window of 7.96 eV.", "Between 0.5 and 5 eV, a small sphere of it in water absorbs with its most prominent peak at 0.87 eV, where its cross-section for each volume is 61 μm² per μm³ and ε is −3.1 + 1.4i. The sphere's plasmon needs ε₁ near −3.5 and a small ε₂.", "The remaining notes are on the crystal's structure and ground state.", "The ground state's Fermi level lies about 1.0 eV above a gap of about 5.1 eV, with 1 electron between them for every 29 atoms.", "In our runs, under 1% of the halogen-rich crystals that began from a measured structure were metals without moments. So the real crystal may distort, split its valences or take moments, and have a gap, though HSE06 seldom opened one in such a metal's own structure."]}, "run_times": {"this_property": ["r²SCAN single point with independent-particle optics (29 atoms, 6×6×6 k-mesh, 262 bands, k·p interpolation between the k-points): 55 s on 16 vCPUs (AMD EPYC)."]}}